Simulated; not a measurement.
{"formula": "HfTiO4", "space_group": "I4_1md", "property": "spin–orbit splittings at the band edges", "method": {"name": "r²SCAN with spin–orbit coupling", "program": "dft", "known_error": "In our tests on 11 semiconductors with no atom heavier than tellurium, r²SCAN's split-off energies were typically 5% under the measured ones (in Carrier and Wei, arXiv:cond-mat/0403409), while its gaps are usually too narrow, and its spin splittings have had only one test against measurement (Sakano et al., arXiv:1205.3005)."}, "notes": ["The bands, and so the gap, were made self-consistent with spin–orbit coupling, with no atom moved.", "Coordinates of k are in the reciprocal axes of the conventional cell.", "The remaining notes are on the crystal's structure and ground state.", "The gap in r²SCAN is typically 20 to 30% too narrow, by our tests."], "values": {"r²SCAN_gap_without_the_coupling_eV": 2.78, "r²SCAN_gap_with_the_coupling_eV": 2.77, "valence_top_at": "Γ", "conduction_bottom_at": "near k = (0.46, 0.46, 0)", "valence_spin_splitting_meV": 0, "valence_spin_splitting_coefficient_α_eV_Å": "under 0.05", "conduction_spin_splitting_meV": 16, "conduction_spin_splitting_coefficient_α_eV_Å": 0.16}, "measured": ["Measured on HfTiO4 (orthorhombic, Pbcn): optical gap 3.42 eV (film, annealed, indirect allowed transition, XPS Hf:Ti 0.38:0.62, optical absorption).", "Measured on HfTiO4 (orthorhombic, Pbcn): optical gap 3.42 eV (film, as deposited, indirect allowed transition, XPS Hf:Ti 0.48:0.52, optical absorption)."], "structure": {"cell": {"a": 6.678, "c": 6.177}, "sites": [["Hf", "4a", 0, 0, 0], ["Ti", "4a", 0, 0, 0.4995], ["O", "8b", 0, 0.1923, 0.2641], ["O", "8b", 0, 0.1966, 0.7374]], "relaxed_in": "r²SCAN", "starting_structure": "a calculated one from the Alexandria database"}, "ground_state": {"method": "r²SCAN", "program": "dft", "energy_above_hull_meV_per_atom": 50, "magnetic_order": "none"}, "notes_on_the_results": {"notes": ["Without the coupling, neither edge is a threefold level that lies clear of the other bands, so no split-off energy is given.", "Spins at the valence edge: the band's two branches lie within 1 meV of each other. Near Γ they have no splitting that is linear in k, or one with a coefficient under 0.05 eV Å.", "Spins at the conduction edge: the band's two branches lie 16 meV apart. The edge lies 0.055 Å⁻¹ from the zone-boundary point k = (0.5, 0.5, 0), where time reversal makes them meet, and 4.5 meV lower than the band there. Near that point they part by 2αk, with a linear coefficient α of 0.16 eV Å along [1 1 0] and next to nothing across it. The spins keep mostly to one axis, along [1 −1 0]. Their component along it makes up 100% of their squared length, with each direction of k weighted by its splitting squared. By the same measure, Rashba's pattern makes up 50%. The points that are equivalent to it, or nearly, have other axes, and over them all the share is 50%.", "The remaining notes are on the crystal's structure and ground state.", "Another structure of this formula, one from the Materials Project in space group P1, lies 21 meV per atom below the crystal."]}, "run_times": {"this_property": ["r²SCAN+SOC single point with band energies (12 atoms, 4×4×4 k-mesh, with a search for the band edges over many further k-points): 16 s on 16 vCPUs (AMD EPYC)."]}}